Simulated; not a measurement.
{"formula": "La2Ag3", "space_group": "Fdd2", "property": "plasma frequency and Fermi velocity", "method": {"name": "r²SCAN", "program": "The DFT code and BoltzTraP2 26.3.1", "known_error": "In our tests on 28 metals, its plasma frequencies missed the measured ones by 13% in the median and were mostly too high, most of all in the magnets Fe and FeSn, at 1.7 and 2.6 times the measured."}, "notes": ["BoltzTraP2 interpolated the bands from 990 irreducible k-points. The sums over the Fermi surface are at 300 K, without spin–orbit coupling. The plasma frequency is Drude's, unscreened. All electrons are taken to have one mean free path λ, which isn't calculated. Correlations that make electrons heavier are left out."], "values": {"plasma_frequency_eV": 2.17, "rms_fermi_velocity_1e5_m_per_s": 2.07, "resistivity_times_mean_free_path_1e-16_ohm_m2": 23.5, "lowest_plasma_frequency_eV": 1.99, "highest_plasma_frequency_eV": 2.47, "resistivity_times_mean_free_path_along_best_axis_1e-16_ohm_m2": 19.1, "resistivity_times_mean_free_path_along_worst_axis_1e-16_ohm_m2": 27.2}, "structure": {"cell": {"a": 10.129, "b": 17.052, "c": 5.943}, "sites": [["La", "16b", 0.0785, 0.1993, 0], ["Ag", "8a", 0, 0, 0.1975], ["Ag", "16b", 0.0733, 0.1238, 0.5065]], "relaxed_in": "r²SCAN", "starting_structure": "a calculated one from the Alexandria database"}, "ground_state": {"method": "r²SCAN", "program": "dft", "energy_above_hull_meV_per_atom": 72, "magnetic_order": "none"}, "notes_on_the_results": {"notes": ["The plasma frequency is 2.47 eV along a, 2.02 along c and 1.99 along b, with a root mean square of 2.17. On their own k-mesh, these sums have 1.09 states per eV and atom at the Fermi level.", "The resistivity times λ is 19.1 × 10⁻¹⁶ Ω m² along a, 26.0 along c and 27.2 along b, with a harmonic mean of 23.5.", "The remaining notes are on the crystal's structure and ground state.", "Another structure of this formula, one from Alexandria in space group Cmcm, lies 53 meV per atom below the crystal."]}, "run_times": {"this_property": ["r²SCAN single point with band energies, 7 runs (10 atoms, 192 k-points): from 25 s (bands at 320 k-points) to 3.0 min (bands at 990 k-points) on 16 vCPUs, summing to 7.2 min.", "BoltzTraP2, band interpolation and Boltzmann transport, 4 runs (10 atoms, 8 bands): from 4 s (60 irreducible k-points) to 8 s (990 irreducible k-points) on 4 vCPUs (AMD EPYC), summing to 20 s.", "Together these used 2.0 vCPU-hours."]}}